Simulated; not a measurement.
{"formula": "NdZn11", "space_group": "I4_1/amd", "property": "pair of antisites", "of": {"defect": "Nd and Zn on each other's sites", "ends_as": "another defect, in which an exchanged atom lies far from the site that it was given", "charge": 0}, "method": {"name": "r²SCAN supercell, relaxed in a fixed cell", "program": "our DFT code", "known_error": "It wasn't checked against measurement; in our tests larger cells changed it by up to 0.52 eV, and may change it by more where the two atoms aren't neighbours or leave their sites."}, "notes": ["Two nearby atoms of unlike elements, from among Nd and Zn, were exchanged in a supercell of 72 atoms that repeats every 10.5 Å, and all atoms were relaxed in the fixed cell.", "An element's sites are numbered in the order in which the structure lists them.", "The remaining notes are on the crystal's structure and ground state.", "Nd is calculated as trivalent, with its 4f electrons held in the core, so their moment and levels are left out. Its PAW file is pslibrary's, regenerated with an added f projector that was set by agreement with VASP."], "caution": "Some of these results are doubtful; see the notes after them.", "structure": {"origin_choice": 2, "cell": {"a": 10.49, "c": 6.749}, "sites": [["Nd", "4a", 0, 0.75, 0.125], ["Zn", "4b", 0, 0.25, 0.375], ["Zn", "8d", 0, 0, 0.5], ["Zn", "32i", 0.1223, 0.0441, 0.1787]], "relaxed_in": "r²SCAN", "starting_structure": "a measured one from the Crystallography Open Database"}, "values": {"energy_to_exchange_two_nearby_atoms_eV": 3.5}, "ground_state": {"method": "r²SCAN", "program": "our DFT code", "energy_above_hull_meV_per_atom": 0, "magnetic_order_without_4f_moments": "none"}, "notes_on_the_results": {"notes": ["The cheapest pair that stays exchanged is Nd–Zn2 (4.97 Å), whose exchange takes 3.50 eV.", "The exchanged Zn ends 1.5 Å and the exchanged Nd ends 2.1 Å from the site that it was given, so the energy is that of what the swap turns into, and not of a plain pair of antisites. The distances that shorten by 0.4 Å or more, to under 3.6 Å, are 2 Nd–Zn from 4.78 to 3.12 Å, 2 Zn–Zn from 3.24 to 2.39 Å, 2 Zn–Zn from 4.24 to 2.40 Å, 1 Zn–Zn from 3.64 to 2.48 Å, 2 Zn–Zn from 3.24 to 2.49 Å, 2 Zn–Zn from 4.32 to 2.52 Å and 16 more, which may include new bonds. In all, 3 Zn and 1 Nd move by 1.5 to 2.9 Å.", "The final run's finer k-points lowered the swap's energy by 0.09 eV, which is included. One Zn lies 6.5 Å away, about as far as the supercell reaches, yet its bond to one Zn, which is 4.4 Å from the defect, goes from 2.84 to 3.02 Å. So the distortion may be that of the defect and its copies together, and a lone one's may differ. A learned potential (PET-OMat) gave DFT its first guesses, and found no other low minimum by pushing the atoms around this pair, leaving aside any in which it goes back. Also relaxed: Nd–Zn3 (5.86 Å), 1.00 eV higher; Nd–Zn2 (3.64 Å), 2.07 eV higher. Part of that comparison is only on the relaxation's coarser k-points. Nd–Zn3 (3.36 Å), Nd–Zn3 (3.24 Å) and Nd–Zn1 (3.37 Å) don't count, since on relaxing one of the two atoms goes back to its own site. Nd–Zn2 (3.64 Å), which is much dearer, fails a check, so its own energy is unsure. One Zn lies 6.4 Å away, about as far as the supercell reaches, yet its bond to one Zn, which is 4.2 Å from the defect, goes from 2.84 to 3.09 Å. So the distortion may be that of the defect and its copies together, and a lone one's may differ. Further pairs were relaxed only with that potential, which puts Nd–Zn3 (5.33 Å), Nd–Zn1 (5.51 Å) and Nd–Zn3 (5.19 Å) higher, though it can misrank them, but can't rule out Nd–Zn3 (5.43 Å).", "The remaining notes are on the crystal's structure and ground state.", "Learned potentials relaxed some other structures of this formula and put them higher, and DFT didn't calculate them, so one may still be lower."]}, "run_times": {"this_property": ["The learned potential PET-OMat, relaxations of a supercell with an antisite pair, 2 runs (72 atoms): 68 s (4 defect positions) and 97 s (6 defect positions) on 16 vCPUs (AMD EPYC).", "Our DFT code, r²SCAN relaxation in a fixed cell, 8 runs (72 atoms, 16 k-points): from 63 s (5 steps) to 5.1 min (22 steps) on 16 vCPUs (AMD EPYC), summing to 18 min.", "Our DFT code, r²SCAN single point, 3 runs: from 1.9 min (24 atoms, 441 k-points) to 5.2 min (72 atoms, 147 k-points) on 16 vCPUs (AMD EPYC), summing to 12 min.", "Our DFT code, r²SCAN single point (24 atoms, 48 k-points): 17 s on 4 vCPUs (AMD EPYC).", "Together these used 8.7 vCPU-hours.", "Its runs, timed or not, include those on the perfect crystal."]}}